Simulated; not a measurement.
{"formula": "Sc5Cu3", "space_group": "P4/mmm", "property": "altermagnetism and spin splitting", "method": {"name": "r²SCAN", "program": "dft", "known_error": "Its classing of a given order agreed with a second analysis for all 137 antiferromagnets in our tests, so it is as sure as the calculated order and structure."}, "notes": ["The remaining notes are on the crystal's structure and ground state.", "r²SCAN can give a metal moments that are too large, or that the real one lacks, and can choose the wrong order."], "caution": "The crystal's structure or ground state is in some doubt; see the notes after the results.", "structure": {"cell": {"a": 3.231, "c": 14.661}, "sites": [["Sc", "1a", 0, 0, 0], ["Sc", "2g", 0, 0, 0.22], ["Sc", "2h", 0.5, 0.5, 0.3904], ["Cu", "1b", 0, 0, 0.5], ["Cu", "2h", 0.5, 0.5, 0.1111]], "relaxed_in": "r²SCAN", "starting_structure": "a calculated one from the Alexandria database"}, "values": {"is_altermagnet": false, "largest_spin_moment_within_a_sphere_μB": 0.16}, "ground_state": {"method": "r²SCAN", "program": "dft", "energy_above_hull_meV_per_atom": 48, "magnetic_order": "antiferromagnetic", "kind_of_order_is_decided_in_this_method": false}, "notes_on_the_results": {"notes": ["In the calculated order, spins are opposed in all of the Sc3–Sc3 pairs at 3.21 Å and in half of the Sc2–Sc2 pairs at 3.23 Å. An element's sites are numbered as they come in the structure. The real crystal's pattern can be another.", "It isn't an altermagnet, since a translation takes one spin's atoms to the other's, which makes the two spins' bands the same at every k-point. None of the orders that were searched is one.", "The remaining notes are on the crystal's structure and ground state.", "The magnetic order is undecided, since the lowest states are too close to rank with confidence."]}}